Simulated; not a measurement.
{"formula": "RbZn4(BO3)3", "space_group": "P2/c", "property": "Seebeck coefficient against doping and temperature", "of": {"carriers": "electrons"}, "method": {"name": "Boltzmann equation at a constant relaxation time, on HSE06's bands with spin–orbit coupling, as our own script fitted them to its levels and r²SCAN's", "program": "The DFT code and BoltzTraP2 26.3.1", "known_error": "In our only tests with gaps over 1 eV in r²SCAN, on three oxides and TiCoSb, whose gaps reach 2.2 eV, it fell short of all 14 measured coefficients, typically by a third. Our checks add no k-points between the lines that a note describes, so a value can occasionally be off by several times what they show, above all where many bands cross near an edge, as in a supercell."}, "notes": ["Each mass is that of one parabolic band with as many electrons and the same conductivity or Seebeck coefficient.", "The values without an axis are for grains of all orientations side by side. In so low a symmetry the axes are the conductivity's principal ones, which are found anew at each doping and temperature.", "While one sign of carrier conducts, the coefficient depends on how the relaxation time changes with energy, and not on its length. The second set of values has scattering in proportion to the density of states, which in doped crystals missed measurements by more, nearly always falling short, and sometimes had the wrong sign.", "The highest power factor is sought among the dopings of 10¹⁷ to 10²¹ per cm³ that give the coefficient the carriers' own sign, and leave the Fermi level within 0.5 eV of the gap.", "Doping only moves the Fermi level in the static crystal's bands, which is crude at 10²¹ per cm³. Phonon drag and polarons are left out, and whether the crystal can be so doped or so heated isn't calculated.", "The remaining notes are on the crystal's structure and ground state.", "The gap in r²SCAN is typically 20 to 30% too narrow, by our tests."], "caution": "Some of these results are doubtful; see the notes after them.", "values": {"net_doping_per_cm3": [1e+18, 1e+19, 1e+20, 1e+21], "seebeck_coefficient_microvolt_per_K": {"300 K": [-397, -207, -66, null], "600 K": [-488, -292, -120, null], "900 K": [-541, -344, -161, null]}, "seebeck_coefficient_with_scattering_by_density_of_states_microvolt_per_K": {"300 K": [-352, -167, -43, null], "600 K": [-441, -247, -85, null], "900 K": [-493, -297, -120, null]}, "seebeck_coefficient_by_axis_microvolt_per_K": {"best conducting": {"300 K": [-398, -208, -66, null], "600 K": [-488, -293, -121, null], "900 K": [-542, -345, -162, null]}, "second": {"300 K": [-397, -207, -65, null], "600 K": [-487, -292, -120, null], "900 K": [-541, -344, -161, null]}, "third": {"300 K": [-397, -207, -66, null], "600 K": [-487, -292, -120, null], "900 K": [-540, -343, -160, null]}}, "conductivity_over_relaxation_time_1e18_per_ohm_m_s": {"300 K": [0.059, 0.58, 5.6, null], "600 K": [0.057, 0.57, 5.6, null], "900 K": [0.056, 0.56, 5.5, null]}, "conductivity_over_relaxation_time_by_axis_1e18_per_ohm_m_s": {"best conducting": {"300 K": [0.063, 0.62, 6.1, null], "600 K": [0.061, 0.61, 6.0, null], "900 K": [0.06, 0.6, 5.9, null]}, "second": {"300 K": [0.06, 0.6, 5.8, null], "600 K": [0.059, 0.59, 5.7, null], "900 K": [0.057, 0.57, 5.6, null]}, "third": {"300 K": [0.053, 0.53, 5.1, null], "600 K": [0.052, 0.52, 5.0, null], "900 K": [0.05, 0.5, 4.9, null]}}, "fermi_level_above_the_conduction_band_bottom_eV": {"300 K": [-0.05, 0.02, 0.16, null], "600 K": [-0.16, -0.04, 0.14, null], "900 K": [-0.29, -0.11, 0.12, null]}, "conductivity_mass_in_electron_masses": {"300 K": [0.48, 0.48, 0.5, null], "600 K": [0.49, 0.49, 0.51, null], "900 K": [0.5, 0.5, 0.52, null]}, "seebeck_mass_in_electron_masses": {"300 K": [0.47, 0.47, 0.48, null], "600 K": [0.48, 0.48, 0.49, null], "900 K": [0.48, 0.48, 0.49, null]}, "highest_power_factor_over_relaxation_time_1e10_W_per_m_K2_s": {"300 K": 2.9, "600 K": 8.0, "900 K": 14}, "doping_at_that_power_factor_per_cm3": {"300 K": 3e+19, "600 K": 8e+19, "900 K": 1e+20}, "seebeck_coefficient_at_that_power_factor_microvolt_per_K": {"300 K": -133, "600 K": -132, "900 K": -137}, "gap_of_these_bands_eV": 4.76}, "structure": {"cell": {"a": 6.854, "b": 5, "c": 12.696, "beta": 92.46}, "sites": [["Rb", "2e", 0, 0.2289, 0.25], ["Zn", "4g", 0.209, 0.3348, 0.5609], ["Zn", "4g", 0.487, 0.1494, 0.1246], ["B", "2f", 0.5, 0.6538, 0.25], ["B", "4g", 0.1897, 0.1531, 0.9535], ["O", "2f", 0.5, 0.3773, 0.25], ["O", "4g", 0.0436, 0.2525, 0.8914], ["O", "4g", 0.2628, 0.1057, 0.4381], ["O", "4g", 0.2737, 0.2956, 0.0378], ["O", "4g", 0.4065, 0.2087, 0.669]], "relaxed_in": "r²SCAN", "starting_structure": "a measured one from the Crystallography Open Database"}, "ground_state": {"method": "r²SCAN", "program": "dft", "energy_above_hull_meV_per_atom": 4, "magnetic_order": "none"}, "notes_on_the_results": {"notes": ["The bands are r²SCAN's, corrected by a fit to HSE06's own levels at 35 k-points. Near the edges the fit misses a point that is left out of it by about 3 meV, on average.", "The bands have a gap of 4.76 eV, against a gap of 3.44 eV in r²SCAN with spin–orbit coupling.", "The sums count the calculated bands' states within 1.2 eV of the band edges, with BoltzTraP2's limit on the Fermi function's argument (fd._FD_XMAX) set to 60. For the second set, our script finds the mean squared velocity at each energy in bins of 0.005 meV, on up to eight randomly shifted k-meshes.", "BoltzTraP2 interpolated the bands from 905 k-points that symmetry leaves distinct, and misses further points near the edges by about 1 meV. The crystal's lattice planes lie up to 12.7 Å apart, so each k-point near a band edge was put on a line of 16 across the zone, at right angles to those planes. As a check, the sums were repeated with lines of half as many, and with a Fourier series that is smoother from one line to the next, each time with other random shifts. That changes the given tables of Seebeck coefficients and conductivities by 1% or less, with a coefficient's size taken as at least 86 μV/K and at most 500.", "A null Seebeck coefficient at one doping is where the Fermi level would lie over 0.5 eV beyond the gap, which wasn't calculated."]}, "run_times": {"this_property": ["r²SCAN+SOC single point with band energies, 6 runs (34 atoms, 24 k-points): from 32 s (bands at 5 k-points) to 2.1 min (bands at 56 k-points) on 16 vCPUs (Intel Xeon), summing to 7.5 min.", "Gaussian-process model of a hybrid's correction to the bands, 3 runs: 1 to 2 s each on 4 vCPUs (AMD EPYC), summing to 4 s.", "HSE06+SOC single point with band energies, 4 runs (34 atoms, 8 k-points, light settings): from 2.2 min (bands at 6 k-points) to 3.6 min (bands at 9 k-points) on 32 vCPUs (Intel Xeon), summing to 11 min.", "r²SCAN+SOC single point with band energies, 11 runs (34 atoms, 24 k-points): from 55 s to 14 min (both of those: bands at 64 k-points) on 16 vCPUs (Intel Xeon), summing to 41 min.", "BoltzTraP2, band interpolation and Boltzmann transport, 3 runs (34 atoms, 13 bands): from 22 s (459 irreducible k-points) to 34 s (905 irreducible k-points) on 4 vCPUs (AMD EPYC), summing to 87 s.", "Together these used 19 vCPU-hours."]}}